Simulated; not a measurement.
{"formula": "Ba8Al10O5(BO3)12", "space_group": "P-1", "property": "point defect", "of": {"defect": "O vacancy", "site": ["O", "2i", 0.3243, 0.2898, 0.0887]}, "method": {"name": "r²SCAN supercell at one k-point, searched from several starting structures in PBEsol, corrected for its size, and set against HSE06's band edges", "program": "VASP 6.6.1, with our DFT code for the band edges and the permittivity, and pydefect 0.10.1 for the correction", "known_error": "Seven anion vacancies' levels were 0.6 eV from measured ones on average; formation energies were 0.5 eV off for Schottky and Frenkel pairs, nearly all in halides, and a like calculation of neutral oxygen vacancies was 0.8 eV off."}, "notes": ["Charges from +2 to −4 were calculated, in a supercell of 71 atoms whose images lie 9.3 Å apart. There, at one mean-value k-point, away from Γ, VASP relaxed 16 defect structures with PBEsol, and then, with r²SCAN, the best at each charge that the defect held. A relaxation stops, often at its first step in the second functional, once it is predicted to gain under 4 meV more in the first or 8 meV in the second, and that gain is counted. One that runs out of steps may have up to 50 meV left. The size correction (after Kumagai and Oba) uses a static permittivity of 7.8 to 8.7 by axis. Of three sites it is on the one that is lowest at a charge of +2, by 0.13 and 0.97 eV in PBEsol. Its other charges were started only there, and on another site its levels may differ. Of the 21 sites that O has, only three were calculated.", "The remaining notes are on the crystal's structure and ground state.", "The gap in r²SCAN is typically 20 to 30% too narrow, by our tests."], "caution": "Some of these results are doubtful; see the notes after them.", "values": {"host_band_gap_eV": 6.25, "stable_charges": [2, 0, -1], "transition_levels": [{"charges": "+2/0", "above_valence_band_eV": 3.0, "below_conduction_band_eV": 3.24}, {"charges": "0/-1", "above_valence_band_eV": 6.06, "below_conduction_band_eV": 0.19}], "formation_energy_with_fermi_level_at_valence_band_top_eV": {"+2": -4.02, "+1": -0.84, "0": 1.99, "-1": 8.05, "-2": 14.51, "-3": 20.94}, "formation_energy_with_fermi_level_in_mid_gap_eV": 1.99, "growth_for_these_energies": {"favours_the_defect": "most", "chemical_potentials_from_elements_at_0_K_eV": {"O": -4.44}, "in_equilibrium_with": ["solid BaAl₂O₄ from the Materials Project", "solid BaB₆ from the Materials Project", "solid Ba₃(BO₃)₂ from our own calculations"]}, "opposite_growth": {"chemical_potentials_from_elements_at_0_K_eV": {"O": -1.1}, "in_equilibrium_with": ["O₂ gas at 1000 K and 1 bar"], "adds_to_formation_energy_eV": 3.34}, "unpaired_electrons": {"+2": 0, "0": 0, "-1": 1}, "capture_of_a_carrier": {"charge_before": 1, "captures": "hole", "zero_phonon_line_eV": 3.18, "relaxation_energy_eV": 2.68, "mean_phonon_energy_meV": 73, "huang_rhys_factor": 36.8, "classical_barrier_to_nonradiative_capture_eV": 0.02, "emission_peak_if_radiative_eV": null, "emission_width_at_300_K_eV": null}}, "structure": {"cell": {"a": 9.255, "b": 9.823, "c": 11.109, "alpha": 76.17, "beta": 73.37, "gamma": 78.04}, "sites": [["Ba", "2i", 0.2764, 0.448, 0.8558], ["Ba", "2i", 0.2891, 0.5565, 0.443], ["Ba", "2i", 0.2897, 0.072, 0.4465], ["Ba", "2i", 0.3041, 0.9251, 0.8476], ["Al", "2i", 0.0481, 0.1605, 0.0073], ["Al", "2i", 0.0797, 0.292, 0.7068], ["Al", "2i", 0.0839, 0.7888, 0.7035], ["Al", "2i", 0.3696, 0.863, 0.2045], ["Al", "2i", 0.3973, 0.3659, 0.1866], ["B", "2i", 0.0605, 0.9243, 0.3369], ["B", "2i", 0.0685, 0.426, 0.3344], ["B", "2i", 0.3195, 0.151, 0.0915], ["B", "2i", 0.3823, 0.6585, 0.0601], ["B", "2i", 0.401, 0.2154, 0.6562], ["B", "2i", 0.4035, 0.7153, 0.645], ["O", "1a", 0, 0, 0], ["O", "2i", 0.0344, 0.562, 0.3595], ["O", "2i", 0.0372, 0.0622, 0.3529], ["O", "2i", 0.053, 0.6355, 0.6663], ["O", "2i", 0.0594, 0.1353, 0.6659], ["O", "2i", 0.0593, 0.2857, 0.8665], ["O", "2i", 0.0746, 0.7686, 0.8643], ["O", "2i", 0.2041, 0.8472, 0.3304], ["O", "2i", 0.214, 0.3568, 0.3209], ["O", "2i", 0.2408, 0.1173, 0.0185], ["O", "2i", 0.2741, 0.3138, 0.6346], ["O", "2i", 0.2756, 0.8153, 0.6274], ["O", "2i", 0.3243, 0.2898, 0.0887], ["O", "2i", 0.3624, 0.7981, 0.0747], ["O", "2i", 0.3814, 0.554, 0.1672], ["O", "2i", 0.3953, 0.0429, 0.1674], ["O", "2i", 0.4039, 0.6351, 0.939], ["O", "2i", 0.4217, 0.5838, 0.6215], ["O", "2i", 0.4371, 0.0916, 0.6162], ["O", "2i", 0.4831, 0.2482, 0.7308], ["O", "2i", 0.4957, 0.2475, 0.3013]], "relaxed_in": "r²SCAN", "starting_structure": "a calculated one from the Materials Project"}, "ground_state": {"method": "r²SCAN", "program": "our DFT code", "energy_above_hull_meV_per_atom": 0, "magnetic_order": "none"}, "notes_on_the_results": {"notes": ["Aligned by the mean electrostatic potential, HSE06's valence-band top lies 0.87 eV below r²SCAN's, and its conduction-band bottom 0.28 eV above r²SCAN's, whose gap is 5.10 eV with the supercell's settings. Unless it is said below, a deep level stays put while those edges move, so its depth changes by that edge's shift.", "The level (+2/0) takes more than one electron at once (negative U), and there the charge +1 lies 0.17 eV higher.", "At a charge of +2, one O atom nearby moves 1.0 Å, to lie between two empty sites, and then has 1 B at 1.39 Å and 1 Al at 1.75 Å. At a charge of 0, its nearest B (at first 1.37 Å away) moves about 0.3 Å inwards. At a charge of −1, with one unpaired electron and 43% of the atoms' spin on one B, its nearest B (at first 1.37 Å away) moves about 0.15 Å inwards.", "At a charge of +1 the defect can capture a hole from the valence-band top, which frees 3.18 eV. The atoms then move, by 4.7 amu^½ Å in mass-weighted distance, and give 2.68 eV to phonons, so the emission peaks at 0.50 eV. Of that relaxation, 0.47 eV is the correction for the cell's size, mostly for the ions' polarisation beyond it. The motion and its forces are only those within the cell. By the forces that set off that motion, the phonons' mean energy is 73 meV, and so the Huang–Rhys factor is 37. That makes the band 1.04 eV wide at half its height in the cold, and 1.10 eV at 300 K. The two states' parabolas cross 0.02 eV up, which is the classical barrier to capture without light. Any error in HSE06's gap passes into these energies. This capture is at the level (+2/+1), 3.18 eV above the valence-band top and 3.07 eV below the conduction-band bottom. That isn't among the levels above, since the state at a charge of +1 misses being stable by 0.17 eV where it comes nearest. In that state, with one unpaired electron and 49% of the atoms' spin on one B, its nearest B (at first 1.37 Å away) moves about 0.05 Å inwards. Stiff modes rule the phonons' mean energy, so the Huang–Rhys factor is a lower bound. By these energies so much of what the capture frees goes to phonons that it would hardly give light, so its peak and width are only for information. The hole is taken from its band's edge, though by this method it first traps itself in this crystal, by 1.33 eV, which would lower the zero-phonon line by as much. In our tests in GaN, this method's emission peaks were 0.15 to 0.9 eV too low.", "With the Fermi level at the valence-band top, the formation energy is 28.27 eV at a charge of −4. By these runs that charge is never stable, and in a larger cell the defect may not keep it.", "O₂ is taken as no richer than at 1000 K and 1 bar, and all else is at 0 K. With the Fermi level less than 2.01 eV above the valence-band top its energy is below zero, so it would form until it had pushed the Fermi level back.", "At a charge of −2 and −3, where it isn't stable, the last carriers may be the band's own, which only so small a cell holds near the defect. The size correction reaches 2.0 eV, so the energy at a charge of −3 is less sure. The level (0/−1) lies inside r²SCAN's own conduction band, and would leave the gap if it moved with that edge to HSE06's. By this method, the last electron at a charge of −1 is bound hardly more deeply, if at all, than one that traps itself in the perfect crystal, which gains 0.33 eV with its self-interaction avoided. So it may belong or pass to the host, and that charge may not be stable. Only the nearest neighbours are listed, so longer bonds may be left out. HSE06 often makes so wide a gap too narrow, by a few tenths of an eV or, in the widest, by over 2 eV, so levels may lie further from one edge or both than is given, and one just inside the true gap may be missed. The edges' error also passes into the formation energies of charged states, and of those with a shallow or localised carrier."]}, "run_times": {"this_property": ["Our DFT code, r²SCAN single point (71 atoms, 12 k-points): 17 s on 16 vCPUs (AMD EPYC).", "Our DFT code, HSE06 single point with band energies (71 atoms, 6 k-points, bands at 3 k-points): 6.1 min on 32 vCPUs (AMD EPYC).", "Our DFT code, r²SCAN single point with band energies (71 atoms, 36 k-points, bands at 4 k-points): 32 s on 16 vCPUs (AMD EPYC).", "Our DFT code, r²SCAN DFPT Γ-point phonons, permittivity and Born charges with their ground state (71 atoms, 12 k-points, further k-points of its own for the field's response): 5.9 min on 16 vCPUs (AMD EPYC).", "pydefect, finite-size charge corrections, 23 runs: 2 to 5 s each on 4 vCPUs (AMD EPYC), summing to 63 s.", "Its runs, timed or not, include those on the perfect crystal, and any on an element, but not those behind its hull of competing phases."]}}